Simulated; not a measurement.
{"formula": "Tl2CeNp2Se6", "space_group": "C2/m", "property": "Bader charges", "method": {"name": "r²SCAN+rVV10, with Bader's analysis of the density", "program": "our DFT code", "known_error": "In our tests on over 100 crystals, our DFT code's and VASP's mean charges of an element differed by 0.01 e in the median, and by about 0.3 e at most, in perchlorates, where our DFT code's match a calculation with all the electrons."}, "notes": ["A Bader charge is not an oxidation state: in a salt it's usually smaller, and in an alloy it also counts how the atoms share the space.", "Our own script averages the atoms' charges, and gives any maximum of the density on a bond between two like atoms of a non-metal or metalloid to those atoms.", "The values leave out spin–orbit coupling.", "The remaining notes are on the crystal's structure and ground state.", "r²SCAN leaves the 4f electron of trivalent Ce at the Fermi level, which can make an insulator a metal. A partly filled 4f shell has several states in r²SCAN, and a calculation can end in one that is up to 0.1 eV per atom above the lowest.", "A partly filled 5f shell has several states in r²SCAN, and a calculation can end in one that is up to 0.1 eV per atom above the lowest, with another gap and another ranking of the magnetic orders.", "The ground state's moments on neptunium are the spins alone, without the orbital moments that spin–orbit coupling brings. The real moments on neptunium, and their order, may be quite different, or they may vanish.", "r²SCAN puts the filled 5f levels of neptunium too high and the empty ones too low, so the real gap may be much wider than r²SCAN's.", "r²SCAN+rVV10 can choose the wrong magnetic order, or give one to a crystal that really has none."], "values": {"mean_charges_e": {"Tl": 0.58, "Ce": 1.83, "Np": 1.82, "Se": -1.1}, "mean_basin_volumes_Å3": {"Tl": 32.6, "Ce": 20.8, "Np": 21.6, "Se": 36.2}}, "structure": {"cell": {"a": 7.325, "b": 12.765, "c": 7.958, "beta": 107.57}, "sites": [["Tl", "4g", 0, 0.1659, 0], ["Ce", "2c", 0, 0, 0.5], ["Np", "4h", 0, 0.3343, 0.5], ["Se", "4i", 0.268, 0, 0.2911], ["Se", "8j", 0.2374, 0.1695, 0.7066]], "relaxed_in": "r²SCAN+rVV10", "starting_structure": "a calculated one from the Alexandria database"}, "ground_state": {"method": "r²SCAN+rVV10", "program": "our DFT code", "energy_above_hull_meV_per_atom": 43, "magnetic_order": "ferromagnetic"}, "notes_on_the_results": {"notes": ["The basins leave out 2% of the cell, where the density is under 0.001 electrons per bohr³."]}, "run_times": {"this_property": ["Our DFT code, r²SCAN+rVV10 single point with Bader charges (11 atoms, 294 k-points, spin-polarised): 26 min on 16 vCPUs (Intel Xeon)."]}}